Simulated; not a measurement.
{"formula": "Na2Er2O(BO3)2", "space_group": "P2_1/c", "property": "orbital make-up of the electronic states", "method": {"name": "r²SCAN, with Löwdin's projections of the states", "program": "our DFT code", "known_error": "In our tests on 61 crystals, our DFT code and VASP agreed within 0.05 eV on a centre and 1 point on a share nine times in ten, but another choice of orbitals often changes a share by 10 to 60% of itself, and typically moves a centre by 0.1 eV, or by 0.3 for an early metal's d and 0.7 for a metal's p."}, "notes": ["Our DFT code projects the states on free atoms' orbitals, made orthogonal by Löwdin's method, and our own script averages over energy, so counts and shares are approximate.", "A shell's centre is the mean energy of the middle 80% of its filled states, over all its element's atoms, and its marks are the means around their 10% and 90% points. Its count includes its share of the bonds, so a formally empty shell has one too.", "What a shell has below the lowest energy that is counted, as in the 2s bands of N, O and F, is left out, so its count can be short.", "Energies are from the valence-band top, and states are counted down to −12 eV. A shell may have gaps between its marks, so its centre is a mean and needn't be a level. Weight in a distant band can pull a mark far out, and the centre too.", "The shares of the highest filled and the lowest empty state are means over any states that are degenerate with them. Those within 0.3 eV can differ, since a flatter band nearby can outweigh that state.", "The d shell of Er is wide enough to take in part of the neighbours' states, so its weight in the filled states can be too high.", "The remaining notes are on the crystal's structure and ground state.", "Er is calculated as trivalent, with its 4f electrons held in the core, so their moment and levels are left out. Its PAW file is pslibrary's, regenerated with an added f projector that was set by agreement with VASP.", "The gap in r²SCAN is usually too narrow, but the 4f levels that are left out, above all Pr's and Tb's, can really lie inside a wide gap, and make the real one narrower still."], "caution": "Some of these results are doubtful; see the notes after them.", "structure": {"cell": {"a": 10.5, "b": 6.155, "c": 10.132, "beta": 117.72}, "sites": [["Na", "4e", 0.0241, 0.058, 0.2611], ["Na", "4e", 0.111, 0.7333, 0.0495], ["Er", "4e", 0.3179, 0.0813, 0.9143], ["Er", "4e", 0.4848, 0.5391, 0.1831], ["B", "4e", 0.1857, 0.2481, 0.5818], ["B", "4e", 0.2933, 0.6528, 0.8522], ["O", "4e", 0.1029, 0.1639, 0.9443], ["O", "4e", 0.1332, 0.1461, 0.666], ["O", "4e", 0.1843, 0.7474, 0.8665], ["O", "4e", 0.335, 0.2354, 0.1339], ["O", "4e", 0.3525, 0.0447, 0.4146], ["O", "4e", 0.3517, 0.7414, 0.2713], ["O", "4e", 0.474, 0.6254, 0.5966]], "relaxed_in": "r²SCAN", "starting_structure": "a calculated one from the Materials Project"}, "values": {"filled_shells": {"Er 5d": {"electrons_per_atom": 1.2, "centre_eV": -2.74, "lower_mark_eV": -5.4, "upper_mark_eV": -0.7}, "B 2p": {"electrons_per_atom": 1.1, "centre_eV": -4.32, "lower_mark_eV": -5.1, "upper_mark_eV": -2.9}, "O 2p": {"electrons_per_atom": 5.0, "centre_eV": -2.34, "lower_mark_eV": -5.2, "upper_mark_eV": -0.4}}, "shares_within_0.3_eV_of_the_valence_band_top_percent": {"O 2p": 94, "Er 5d": 3, "the rest": 2}, "shares_within_0.3_eV_of_the_conduction_band_bottom_percent": {"Er 5d": 13, "O 2p": 7, "B 2p": 1, "the rest": 79}, "shares_of_the_highest_filled_state_percent": {"O 2p": 95, "Er 5d": 3, "the rest": 2}, "shares_of_the_lowest_empty_state_percent": {"Er 5d": 10, "O 2p": 5, "B 2p": 1, "the rest": 85}}, "ground_state": {"method": "r²SCAN", "program": "our DFT code", "energy_above_hull_meV_per_atom": 0, "magnetic_order_without_4f_moments": "none"}, "notes_on_the_results": {"notes": ["The rest of the states lies in shells that aren't named, such as most elements' outer s, or in no orbital, as between the atoms. At the conduction-band bottom it is so large that the named shells are a poor description. Most metals' empty p shells aren't projected on, so their neighbours' counts and shares take in part of that weight."]}, "run_times": {"this_property": ["Our DFT code, r²SCAN single point with density of states (52 atoms, 36 k-points, 378-point k-mesh for the density of states): 2.7 min on 16 vCPUs (AMD EPYC)."]}}